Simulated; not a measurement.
{"material": "amorphous SiO₂/largely crystalline HfO₂ with an oxide layer of 50% C and 50% Ta", "family": "dipole layers between amorphous silica and largely crystalline hafnia", "design": {"dopant": "Ta", "codopant": "C", "share": 50}, "added_cations_1e14_per_cm2": {"C": 3.63, "Ta": 3.63}, "method": "Learned potentials made this structure. NEP89 quenched the two films, and PET-MAD relaxed them, and then, with every mass set to 25 u, melted the middle of the stack at 5000 K, held it at 3200 K for 4.5 ps, cooled it to 1400 K in 9 ps and then to 100 K, and relaxed it. r²SCAN at 500 eV (PAW, Γ point, dipole correction) then relaxed it for up to 12 steps, towards 0.12 eV/Å. Atoms tagged 0 stayed where the potentials put them, and those tagged 2 moved as one body. The undoped stacks' and crystalline oxides' values were calculated beforehand in the DFT code, with the same PAW files. A threshold shift is the vacuum step of a blank, which is the same stack with a layer of HfO₂, less this stack's. In trials with C alone, no chain of bonds joined the silica to the hafnia in 12 of 16 cells. The shift of such a cell is that of two separate faces with the oxide between them, and not of a bonded gate stack. About half of the carbon was free CO₂.", "check_against_measurements": "This method missed its check: for six elements, differences between mean shifts were 0.32 V off, where 0.25 was allowed and predicting no change gives 0.44. That supports a large change's direction, and not its size. The other quantities are unchecked.", "limits": "There is no silicon channel, gate metal or fixed charge, and the layer was put at the interface by hand. The potentials have no explicit long-range electrostatics. PET-MAD's energies favour large dipoles more than r²SCAN's do, so it probably exaggerates differences between layers. The slab's free faces can set its gap. The melt's height is fixed by an assumed volume for each oxide, which the added thickness mostly repeats.", "note": "This is one small glass. Its step scatters from glass to glass by 0.6 to 1.2 V, depending on the layer, so only the mean of many is a prediction. A state's shares are as the DFT code divides it among the atoms, and another division would give other shares.", "zero_of_the_shifts": "The blank only adds HfO₂ to HfO₂, which should shift nothing, yet its vacuum step lies 0.26 ± 0.05 V from that of the stack with no layer, for an unknown cause. So the zero of these shifts is unsure by about that much, and those from the blank were mostly more negative than the measured ones.", "threshold_shift_of_all_cells_V": {"mean": -0.28, "standard_error": 0.088, "cells": 122, "mean_from_the_stack_with_no_layer": -0.017}, "r2SCAN": {"vacuum_step_hafnia_less_silica_eV": -3.618, "slab_gap_eV": 1.041, "highest_filled_state_shares": {"O": 0.93, "Si": 0.07, "Hf": 0.0, "C": 0.0, "Ta": 0.0}, "lowest_empty_state_shares": {"O": 0.39, "Si": 0.0, "Hf": 0.61, "C": 0.0, "Ta": 0.0}, "threshold_shift_V": 2.352, "largest_force_left_eV_per_angstrom": 0.115, "dopants": {"C": {"effective_coordination_number": 2.24, "oxygen_bond_angstrom": 1.191, "share_of_its_oxygens_on_Si": 0.0, "share_of_its_oxygens_on_Hf": 0.22}, "Ta": {"effective_coordination_number": 4.7, "oxygen_bond_angstrom": 1.921, "share_of_its_oxygens_on_Si": 0.24, "share_of_its_oxygens_on_Hf": 0.41}}, "Si_O_Si_bridges": 46, "oxygens_on_one_Si": 4, "O_O_bonds": 0}, "structure_from_the_learned_potentials": {"cell_angstrom": [10.5, 10.5, 30.0], "elements": "O O Si O O O O O O Si Si O Si Si Si O O O Si O O O Si O O O Si Si O O Si O O O Si O Si O O Si O O O O O Si O Si O Si Si O O Si Si Si O O O O O Si O O O O Si Si O O O O Hf O O Hf Hf O O Hf O O O Hf O O O O O O O O O Hf O O O Hf Hf O O Hf O Hf O O Hf O Hf O Hf O O O Hf O Hf Hf O O O O O Hf Hf O Hf Hf Hf Hf O O O O O O Hf O O O O Hf O O O O C O O Ta O O O O O C O O O Ta Ta C O O O O C Ta O O", "tags": "01111011100000101111101111100001011011100010001001100011011011101101010121122121111122211211222211222111122221212111122222112112111111221122222211111111111111111111111111", "positions_angstrom": [[4.499, 5.243, 8.028], [2.132, 2.94, 9.638], [5.183, 4.208, 11.801], [6.498, 8.01, 12.803], [1.757, 8.713, 11.463], [5.368, 9.921, 7.858], [5.776, 5.387, 12.75], [9.195, 0.195, 9.673], [9.793, 6.01, 11.111], [0.792, 3.009, 8.679], [7.914, 2.068, 6.404], [8.447, 5.785, 8.538], [2.76, 0.124, 5.664], [0.438, 2.083, 5.894], [8.684, 6.492, 9.969], [2.792, 8.955, 5.251], [1.22, 4.338, 11.565], [9.1, 7.992, 9.484], [9.833, 6.119, 12.763], [8.284, 6.148, 13.269], [9.537, 9.19, 11.736], [0.823, 3.657, 5.509], [3.067, 9.656, 11.137], [6.017, 1.213, 9.868], [7.109, 9.241, 10.574], [8.132, 1.979, 11.268], [1.314, 0.99, 12.607], [3.788, 9.513, 8.052], [1.086, 4.467, 7.96], [6.609, 2.054, 5.399], [2.963, 7.455, 6.081], [4.992, 7.344, 9.766], [4.731, 3.863, 5.774], [5.856, 2.789, 12.092], [4.507, 5.892, 9.503], [4.02, 1.155, 5.246], [2.501, 4.193, 10.599], [0.153, 7.461, 13.204], [4.455, 9.158, 11.773], [8.201, 5.135, 7.081], [9.337, 1.757, 5.651], [6.716, 5.608, 6.512], [0.181, 1.349, 11.524], [8.079, 3.522, 7.108], [2.84, 0.066, 7.283], [6.01, 0.874, 8.274], [7.335, 6.409, 10.854], [5.057, 2.26, 5.932], [9.622, 5.495, 6.31], [9.48, 1.577, 10.49], [6.576, 1.537, 11.371], [3.342, 8.028, 7.558], [1.396, 0.926, 5.204], [5.08, 5.308, 6.499], [0.457, 8.854, 12.44], [6.93, 6.498, 12.415], [7.493, 1.018, 7.595], [0.81, 10.143, 13.406], [5.316, 4.639, 10.275], [1.676, 6.366, 6.098], [2.94, 5.579, 9.976], [6.062, 9.25, 11.84], [9.939, 2.803, 9.532], [4.261, 6.503, 5.701], [3.291, 9.789, 9.568], [0.061, 4.941, 13.684], [0.707, 5.04, 6.448], [8.714, 9.297, 10.342], [0.707, 1.94, 7.476], [2.691, 0.605, 11.836], [5.08, 1.998, 7.545], [6.357, 0.277, 12.375], [9.077, 4.682, 23.257], [5.633, 10.155, 21.1], [7.49, 10.246, 19.134], [3.826, 2.095, 24.363], [7.326, 2.096, 24.365], [5.433, 0.005, 17.511], [5.574, 6.044, 24.738], [1.973, 8.754, 19.331], [2.064, 10.105, 21.113], [7.55, 7.766, 19.025], [9.074, 7.56, 20.996], [9.155, 8.95, 19.483], [0.322, 8.818, 22.981], [9.078, 3.24, 24.787], [3.825, 8.817, 22.978], [3.042, 6.996, 18.695], [10.493, 2.508, 19.56], [3.829, 6.096, 22.779], [9.062, 4.941, 21.075], [9.096, 3.669, 17.018], [7.32, 8.816, 22.98], [9.07, 9.93, 23.264], [7.323, 6.098, 22.779], [9.071, 0.796, 24.737], [1.983, 4.938, 21.112], [0.343, 6.376, 20.677], [5.573, 9.934, 23.267], [7.33, 3.567, 22.971], [2.074, 3.237, 24.781], [0.504, 0.949, 20.707], [5.375, 2.101, 20.487], [5.769, 3.704, 19.316], [9.102, 10.443, 21.089], [0.326, 6.098, 22.778], [5.578, 4.684, 23.256], [5.574, 0.799, 24.744], [0.322, 7.341, 24.367], [0.41, 10.159, 19.185], [3.824, 7.342, 24.367], [7.684, 2.594, 19.644], [9.069, 8.486, 24.792], [5.666, 4.993, 21.101], [9.102, 3.998, 19.317], [2.097, 7.463, 20.924], [7.251, 6.438, 20.601], [0.324, 2.094, 24.361], [2.073, 6.042, 24.734], [3.828, 3.566, 22.969], [2.074, 0.795, 24.734], [0.321, 0.847, 22.778], [7.336, 5.081, 19.04], [7.176, 0.95, 20.681], [7.32, 7.341, 24.368], [3.83, 4.448, 19.441], [1.923, 3.586, 19.474], [2.073, 9.929, 23.262], [5.861, 8.962, 18.934], [3.766, 6.157, 20.595], [5.404, 7.412, 20.339], [0.368, 4.998, 19.143], [2.169, 2.175, 20.964], [8.427, 7.003, 16.328], [3.831, 0.847, 22.78], [2.073, 8.485, 24.79], [3.789, 0.818, 20.655], [0.231, 7.676, 19.071], [7.321, 0.847, 22.781], [0.326, 3.567, 22.967], [5.571, 8.488, 24.796], [2.077, 4.681, 23.256], [9.074, 6.044, 24.736], [5.576, 3.242, 24.782], [3.525, 3.918, 11.95], [2.1, 3.628, 17.436], [7.645, 6.2, 16.037], [1.466, 2.315, 13.534], [5.258, 3.121, 17.496], [1.791, 4.202, 13.369], [8.679, 9.567, 14.811], [3.875, 9.67, 19.367], [5.307, 7.905, 17.303], [2.653, 9.157, 17.206], [3.075, 1.509, 18.777], [8.936, 2.899, 16.151], [1.997, 6.553, 15.651], [3.75, 7.532, 14.813], [9.439, 9.531, 17.001], [3.647, 3.512, 16.467], [3.676, 7.15, 16.869], [9.059, 9.534, 15.895], [2.544, 6.154, 13.502], [6.889, 5.366, 15.773], [8.786, 2.14, 15.31], [3.191, 3.942, 14.705], [2.732, 6.75, 14.606], [3.654, 0.307, 17.4], [3.476, 1.559, 16.037], [4.209, 5.405, 16.738]]}, "structure_after_r2SCAN": {"cell_angstrom": [10.5, 10.5, 30.0], "elements": "O O Si O O O O O O Si Si O Si Si Si O O O Si O O O Si O O O Si Si O O Si O O O Si O Si O O Si O O O O O Si O Si O Si Si O O Si Si Si O O O O O Si O O O O Si Si O O O O Hf O O Hf Hf O O Hf O O O Hf O O O O O O O O O Hf O O O Hf Hf O O Hf O Hf O O Hf O Hf O Hf O O O Hf O Hf Hf O O O O O Hf Hf O Hf Hf Hf Hf O O O O O O Hf O O O O Hf O O O O C O O Ta O O O O O C O O O Ta Ta C O O O O C Ta O O", "tags": "01111011100000101111101111100001011011100010001001100011011011101101010121122121111122211211222211222111122221212111122222112112111111221122222211111111111111111111111111", "positions_angstrom": [[4.499, 5.243, 8.028], [2.132, 2.9, 9.634], [5.176, 4.141, 11.799], [6.465, 7.946, 12.768], [1.723, 8.682, 11.468], [5.368, 9.921, 7.858], [5.786, 5.312, 12.753], [9.189, 0.162, 9.689], [9.811, 5.97, 11.123], [0.792, 3.009, 8.679], [7.914, 2.068, 6.404], [8.447, 5.785, 8.538], [2.76, 0.124, 5.664], [0.438, 2.083, 5.894], [8.705, 6.458, 9.971], [2.792, 8.955, 5.251], [1.224, 4.27, 11.568], [9.131, 7.96, 9.512], [9.821, 6.079, 12.767], [8.272, 6.107, 13.277], [9.491, 9.143, 11.766], [0.823, 3.657, 5.509], [3.038, 9.624, 11.134], [6.001, 1.182, 9.873], [7.097, 9.184, 10.541], [8.112, 1.961, 11.261], [1.263, 0.932, 12.615], [3.788, 9.513, 8.052], [1.086, 4.467, 7.96], [6.609, 2.054, 5.399], [2.963, 7.455, 6.081], [4.994, 7.287, 9.882], [4.731, 3.863, 5.774], [5.825, 2.714, 12.112], [4.51, 5.871, 9.519], [4.02, 1.155, 5.246], [2.518, 4.143, 10.595], [0.147, 7.415, 13.226], [4.421, 9.158, 11.804], [8.201, 5.135, 7.081], [9.337, 1.757, 5.651], [6.716, 5.608, 6.512], [0.137, 1.322, 11.548], [8.079, 3.522, 7.108], [2.84, 0.066, 7.283], [6.01, 0.874, 8.274], [7.36, 6.334, 10.852], [5.057, 2.26, 5.932], [9.622, 5.495, 6.31], [9.463, 1.557, 10.484], [6.566, 1.483, 11.372], [3.342, 8.028, 7.558], [1.396, 0.926, 5.204], [5.08, 5.308, 6.499], [0.423, 8.808, 12.444], [6.919, 6.441, 12.394], [7.493, 1.018, 7.595], [0.759, 10.091, 13.425], [5.283, 4.563, 10.275], [1.676, 6.366, 6.098], [2.936, 5.536, 9.991], [6.032, 9.181, 11.793], [9.942, 2.788, 9.543], [4.261, 6.503, 5.701], [3.279, 9.772, 9.572], [0.059, 4.887, 13.672], [0.707, 5.04, 6.448], [8.703, 9.262, 10.347], [0.707, 1.94, 7.476], [2.64, 0.566, 11.846], [5.08, 1.998, 7.545], [6.374, 0.202, 12.354], [9.112, 4.386, 23.293], [5.658, 9.861, 21.163], [7.517, 9.94, 19.192], [3.86, 1.8, 24.399], [7.36, 1.8, 24.401], [5.458, -0.245, 17.592], [5.61, 5.749, 24.774], [2.007, 8.456, 19.359], [2.086, 9.797, 21.149], [7.568, 7.454, 19.079], [9.105, 7.239, 21.04], [9.179, 8.625, 19.533], [0.356, 8.523, 23.017], [9.113, 2.944, 24.823], [3.86, 8.522, 23.014], [3.097, 6.705, 18.741], [10.531, 2.209, 19.61], [3.864, 5.8, 22.815], [9.101, 4.624, 21.1], [9.146, 3.143, 17.058], [7.355, 8.521, 23.016], [9.105, 9.635, 23.3], [7.358, 5.802, 22.815], [9.106, 0.5, 24.773], [2.012, 4.626, 21.149], [0.384, 6.055, 20.705], [5.608, 9.638, 23.303], [7.365, 3.272, 23.007], [2.109, 2.942, 24.817], [0.532, 0.641, 20.732], [5.397, 1.777, 20.466], [5.805, 3.395, 19.317], [9.136, 10.135, 21.137], [0.361, 5.803, 22.814], [5.613, 4.388, 23.292], [5.609, 0.503, 24.78], [0.357, 7.045, 24.403], [0.426, 9.857, 19.209], [3.859, 7.046, 24.403], [7.725, 2.306, 19.734], [9.104, 8.19, 24.828], [5.715, 4.684, 21.139], [9.141, 3.684, 19.325], [2.138, 7.154, 20.96], [7.281, 6.115, 20.623], [0.359, 1.799, 24.397], [2.108, 5.746, 24.77], [3.863, 3.27, 23.005], [2.109, 0.5, 24.77], [0.356, 0.552, 22.814], [7.38, 4.77, 19.051], [7.2, 0.646, 20.718], [7.355, 7.046, 24.404], [3.87, 4.148, 19.498], [1.965, 3.273, 19.49], [2.108, 9.634, 23.298], [5.884, 8.669, 18.959], [3.802, 5.86, 20.622], [5.435, 7.104, 20.382], [0.406, 4.688, 19.165], [2.204, 1.868, 21.002], [8.519, 6.269, 16.324], [3.866, 0.552, 22.816], [2.108, 8.189, 24.826], [3.816, 0.519, 20.685], [0.27, 7.365, 19.131], [7.356, 0.552, 22.817], [0.361, 3.272, 23.003], [5.606, 8.193, 24.832], [2.112, 4.386, 23.292], [9.109, 5.748, 24.772], [5.611, 2.946, 24.818], [3.511, 3.862, 11.972], [2.172, 3.354, 17.456], [7.767, 5.471, 15.936], [1.415, 2.24, 13.576], [5.294, 2.835, 17.519], [1.77, 4.104, 13.351], [8.459, 8.979, 14.976], [3.909, 9.369, 19.421], [5.364, 7.643, 17.325], [2.675, 8.88, 17.272], [3.061, 1.195, 18.817], [8.988, 2.432, 16.135], [2.054, 6.339, 15.712], [3.784, 7.377, 14.892], [9.259, 8.938, 17.152], [3.687, 3.249, 16.435], [3.734, 6.862, 16.909], [8.849, 8.94, 16.053], [2.58, 6.037, 13.544], [7.038, 4.637, 15.591], [8.846, 1.734, 15.24], [3.208, 3.76, 14.727], [2.772, 6.592, 14.658], [3.676, 0.032, 17.421], [3.508, 1.289, 16.066], [4.298, 5.133, 16.785]]}, "run_times": ["melt and quench of 2 cells with the learned potential PET-MAD, 64 runs (170 atoms): 2,721 to 7,234 s each on 4 vCPUs (AMD EPYC, Intel Xeon).", "r²SCAN relaxation, 125 runs (170 atoms): 143 to 1,451 s each on 16 vCPUs (AMD EPYC, Intel Xeon).", "HSE06 single point, 4 runs (170 atoms): 526 to 774 s each on 16 vCPUs (AMD EPYC, Intel Xeon)."]}